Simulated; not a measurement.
{"formula": "TiPN3", "space_group": "P-1", "property": "relaxed structure and formation energy", "method": {"name": "r²SCAN", "program": "dft", "known_error": "On compounds other than oxides and halides in our tests, it missed measured formation enthalpies by 0.06 eV per atom and volumes by 1.6% on average. Its competing phases and elements may have used any of our builds. Put on one zero, their energies agreed within 0.13 meV per atom in nine of ten, but about one magnetic run in fifty ended in another state."}, "notes": ["A learned potential took the relaxation's first steps, and DFT finished it. No distortion of lower symmetry was looked for, except any that an order of spins or orbitals brings, so the crystal may be unstable against one.", "The hull is built from a list of measured and predicted phases of these elements, in the same method. Most of those were relaxed by a learned potential and then loosely by DFT, which in a few left the potential's cell as it was.", "In our tests the cohesive energies of 22 transition metals missed by 0.4 eV per atom on average, and a compound carries its elements' errors in proportion.", "A label such as N1 counts that element's sites, in the structure's order.", "The formation energy is relative to ω-Ti (lower in r²SCAN than its usual form), black P (measured enthalpies usually start from red P or else from white P, which lies higher) and N₂ molecules."], "values": {"formation_energy_eV_per_atom": -0.987, "energy_above_hull_meV_per_atom": 109, "cohesive_energy_eV_per_atom": 5.47, "band_gap_eV": 0.86, "gap_is_direct": false, "least_direct_gap_eV": 1.32, "density_g_per_cm3": 4.09, "volume_Å3_per_atom": 9.82, "magnetic_order": "none", "dimensions_of_bonding": 3, "is_polar": false, "nearest_neighbours_Å": {"P–N": 1.63, "Ti–N": 1.89}, "neighbours": {"Ti": "6 N at 1.89 to 2.22 Å [TiN₆ octahedron, uneven bonds, angles 82 to 97°]", "P": "4 N at 1.63 to 1.69 Å", "N1": "2 P at 1.68 and 1.69 Å (116° apart) and 1 Ti at 2.14 Å", "N2": "1 P at 1.65 Å and 3 Ti (1 at 2.02, 1 at 2.11 and 1 at 2.22 Å)", "N3": "1 P at 1.63 Å and 2 Ti at 1.89 and 2.01 Å"}, "shortest_distances_of_other_pairs_Å": {"Ti–Ti": 2.85}, "lowest_mixture_of_other_formulas": [{"formula": "P3N5", "space_group": "C2/c", "share_of_atoms": 0.533, "formation_energy_eV_per_atom": -0.421, "structure_is_from": "the Materials Project"}, {"formula": "Ti8N9", "space_group": "P-1", "share_of_atoms": 0.425, "formation_energy_eV_per_atom": -1.872, "structure_is_from": "our own calculations"}, {"formula": "N2", "space_group": "Pa-3", "share_of_atoms": 0.042, "formation_energy_eV_per_atom": -0.016, "structure_is_from": "the Materials Project"}], "energy_above_that_mixture_meV_per_atom": 34}, "structure": {"cell": {"a": 2.851, "b": 5.626, "c": 6.397, "alpha": 100.5, "beta": 102.76, "gamma": 90.84}, "sites": [["Ti", "2i", 0.187, 0.3067, 0.3182], ["P", "2i", 0.4204, 0.2132, 0.8234], ["N", "2i", 0.0048, 0.7469, 0.0305], ["N", "2i", 0.3463, 0.4125, 0.6608], ["N", "2i", 0.3568, 0.9314, 0.6971]], "relaxed_in": "r²SCAN", "before_relaxation": {"source": "a calculated one from the Alexandria database", "space_group": "P-1", "cell": {"a": 2.858, "b": 5.675, "c": 6.452, "alpha": 100.46, "beta": 102.67, "gamma": 90.98}, "sites": [["Ti", "2i", 0.1917, 0.3075, 0.3188], ["P", "2i", 0.4217, 0.2132, 0.8238], ["N", "2i", 0.0031, 0.7463, 0.0301], ["N", "2i", 0.3488, 0.4114, 0.6608], ["N", "2i", 0.359, 0.932, 0.6983]]}}, "notes_on_the_results": {"notes": ["Through its 6 N, Ti shares edges with 4 Ti, and corners with 7 P. Through its 4 N, P shares corners with 7 Ti and 2 P (P–N–P 116°).", "The crystal lies 109 meV per atom above another structure of this formula, one from our own calculations in space group C2/c. That structure has a formation energy of −1.097 eV per atom and 10.5 Å³ per atom, and is listed with 20 atoms in its primitive cell. On its own mesh of k-points, that structure's gap is 1.6 eV in r²SCAN.", "No lower state came from starting with parallel or opposed spins.", "The band gap is indirect, from a point near k = (−0.49, 0.01, 0.14) to the zone-boundary point k = (0, 0, 0.5). The least direct gap lies at the zone-boundary point k = (0.5, 0, 0). Here k is in the reciprocal axes of the conventional cell.", "At its size, the gap in r²SCAN is typically 20 to 40% too narrow, by our tests, and can be under half the real one."]}, "run_times": {"relaxation_and_ground_state": ["The learned potential PET-MAD, first guess at the structure, which DFT may not use (10 atoms): 14 s on 4 vCPUs (AMD EPYC).", "r²SCAN single point, 3 runs (10 atoms): from 13 s (144 k-points, light settings) to 24 s (144 k-points, spin-polarised, light settings) on 4 vCPUs (Intel Xeon), summing to 55 s.", "r²SCAN single point, 2 runs (10 atoms): 9 s (480 k-points) and 9 s (390 k-points) on 16 vCPUs (Intel Xeon).", "r²SCAN relaxation (10 atoms, 192 k-points, 7 steps): 9 s on 16 vCPUs (Intel Xeon).", "r²SCAN single point with band energies, 2 runs (10 atoms, 240 k-points): 8 s (bands at 74 k-points) and 17 s (bands at 667 k-points) on 16 vCPUs (Intel Xeon).", "r²SCAN single point with band energies (10 atoms, 240 k-points, bands at 30 k-points): 18 s on 4 vCPUs (Intel Xeon).", "Together these used 20 vCPU-minutes."]}}